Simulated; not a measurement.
{"formula": "Ba6BiB3S12", "space_group": "P2_1/c", "property": "relaxed structure and ground state", "method": {"name": "B3LYP", "program": "dft", "in_general": "The crystal is relaxed with density functional theory in a plane-wave PAW code, using B3LYP, a hybrid functional that was fitted to molecules, with a fifth of exact exchange, with spin. DFT starts from a learned potential's guess (PET-MAD or PET-OMat) where that lies near the starting structure, and from the starting structure too where the guess goes far. A few collinear magnetic orders are tried wherever a moment survives, and the relaxation keeps the starting symmetry unless such an order lowers it. All this is at 0 K, for perfectly ordered crystals, without zero-point energy, spin–orbit coupling, a Hubbard U or long-range dispersion forces. Here r²SCAN relaxes each crystal first and searches its magnetic orders. B3LYP then relaxes it again on a coarser k-mesh, and its energy is corrected to the usual mesh by the change that r²SCAN shows between the two. In HSE06, where we tested it, that leaves an error of about 2 meV per atom in an insulator, and up to 20 in a metal. Where both functionals give a crystal no moments and a gap of over 0.15 eV, and r²SCAN shows that the coarser mesh displaces its structure, that is corrected in the same way.", "caveats": ["Spin–orbit coupling, which is left out, may narrow this gap. In our tests on 266 insulators with bismuth, pooled over methods from PBE and r²SCAN to hybrids and G₀W₀, it took 0.45 eV off the gap in the median, and up to 1.7."]}, "values": {"volume_Å3_per_atom": 27.87, "density_g_per_cm3": 3.93, "formation_energy_eV_per_atom": -1.626, "band_gap_eV": 3.9, "least_direct_gap_eV": 3.9, "magnetic_order": "none"}, "structure": {"cell": {"a": 13.307, "b": 21.542, "c": 8.765, "beta": 102.55}, "sites": [["Ba", "4e", 0.0115, 0.155, 0.3545], ["Ba", "4e", 0.1063, 0.6328, 0.6647], ["Ba", "4e", 0.2598, 0.0801, 0.0567], ["Ba", "4e", 0.2634, 0.0072, 0.5545], ["Ba", "4e", 0.374, 0.6397, 0.4096], ["Ba", "4e", 0.496, 0.6626, 0.955], ["Bi", "4e", 0.2553, 0.2536, 0.7295], ["B", "4e", 0.0562, 0.0078, 0.766], ["B", "4e", 0.2496, 0.722, 0.0252], ["B", "4e", 0.4749, 0.5266, 0.7354], ["S", "4e", 0.0776, 0.0138, 0.246], ["S", "4e", 0.0933, 0.0846, 0.7071], ["S", "4e", 0.094, 0.2063, 0.0312], ["S", "4e", 0.1669, 0.7246, 0.3971], ["S", "4e", 0.158, 0.5474, 0.3461], ["S", "4e", 0.2159, 0.6401, 0.0274], ["S", "4e", 0.2606, 0.1465, 0.3995], ["S", "4e", 0.3444, 0.5538, 0.7327], ["S", "4e", 0.3716, 0.7516, 0.6481], ["S", "4e", 0.3905, 0.2069, 0.0828], ["S", "4e", 0.432, 0.0814, 0.8131], ["S", "4e", 0.4887, 0.5527, 0.2059]], "relaxed_in": "B3LYP", "starting_structure": "a measured one from the Crystallography Open Database", "before_relaxation": {"space_group": "P2_1/c", "cell": {"a": 12.946, "b": 21.17, "c": 8.421, "beta": 101.69}, "sites": [["Ba", "4e", 0.0121, 0.1581, 0.3697], ["Ba", "4e", 0.1096, 0.6322, 0.659], ["Ba", "4e", 0.2637, 0.0824, 0.0614], ["Ba", "4e", 0.2684, 0.012, 0.5496], ["Ba", "4e", 0.369, 0.6377, 0.4052], ["Ba", "4e", 0.4862, 0.6665, 0.9697], ["Bi", "4e", 0.26, 0.247, 0.738], ["B", "4e", 0.057, 0.0057, 0.7698], ["B", "4e", 0.2371, 0.7207, 0.0279], ["B", "4e", 0.472, 0.5306, 0.7349], ["S", "4e", 0.0785, 0.0187, 0.2383], ["S", "4e", 0.0923, 0.0848, 0.7096], ["S", "4e", 0.1096, 0.2049, 0.0266], ["S", "4e", 0.135, 0.7372, 0.3934], ["S", "4e", 0.1645, 0.5486, 0.3459], ["S", "4e", 0.2303, 0.6353, 0.0316], ["S", "4e", 0.2629, 0.1525, 0.4189], ["S", "4e", 0.3371, 0.5563, 0.7297], ["S", "4e", 0.3468, 0.74, 0.659], ["S", "4e", 0.4086, 0.206, 0.1158], ["S", "4e", 0.4334, 0.0874, 0.8146], ["S", "4e", 0.4934, 0.5497, 0.2036]]}}, "measured": ["The calculation began from the structure of COD 4342933 (Li et al., Inorganic Chemistry, 2015, doi:10.1021/acs.inorgchem.5b00189)."], "notes_on_the_results": {"notes": ["Relaxed Ba₆BiB₃S₁₂: space group P2_1/c, 88 atoms in the primitive cell, 27.87 Å³ per atom, 3.93 g/cm³", "Neighbours: Ba1 and Ba2 have 8 S at 3.20 to 3.68 Å [more S from 4.39 Å]. Ba3 has 9 S at 3.22 to 3.59 Å. Ba4 has 8 S at 3.23 to 3.49 Å. Ba5 has 9 S at 3.20 to 3.55 Å. Ba6 has 7 S at 3.20 to 3.42 Å [1 more S at 3.94 Å]. Bi has 4 S (3 at 2.57 to 2.61 and 1 at 3.38 Å) [BiS₃ trigonal pyramid; 1 more S at 3.71 Å]. B1, B2 and B3 have 3 S at 1.81 to 1.83 Å. S1, S2, S4, S6, S9, S11 and S12 have 1 B at 1.81 to 1.83 Å and 4 Ba at 3.20 to 3.68 Å. S3 and S7 have 1 Bi at 2.60 to 2.61 Å and 4 Ba at 3.23 to 3.48 Å. S5 and S8 have 1 B at 1.82 to 1.83 Å and 5 Ba at 3.35 to 3.53 Å. S10 has 2 Bi at 2.57 and 3.38 Å and 3 Ba (1 at 3.22, 1 at 3.24 and 1 at 3.44 Å). The shortest Ba–B distance is 3.48 Å and Ba–Bi 3.90 Å.", "DFT ends in this structure both from the starting structure and from a learned potential's guess. Those two relaxations were in r²SCAN, from whose result B3LYP went on.", "Formation energy: −1.626 eV per atom, from bcc Ba (space group Im-3m), rhombohedral Bi (space group R-3m), α-rhombohedral B (space group R-3m) and orthorhombic S₈ (space group Fddd).", "Magnetism: no moments.", "r²SCAN had relaxed the crystal to 26.04 Å³ per atom.", "Band gap (B3LYP): 3.90 eV, direct, at a point near k = (0.33, 0, 0.37). Spin–orbit coupling, which is left out, may narrow this gap. In our tests on 266 insulators with bismuth, pooled over methods from PBE and r²SCAN to hybrids and G₀W₀, it took 0.45 eV off the gap in the median, and up to 1.7. On this structure r²SCAN's gap is 2.92 eV, and direct. Here k is in the reciprocal axes of the conventional cell."]}, "run_times": {"this_calculation": ["The learned potential PET-MAD, first guess at the structure, which DFT may not use (88 atoms): 37 s on 4 vCPUs (AMD EPYC).", "r²SCAN single point, 5 runs (88 atoms): from 18 s (4 k-points) to 1.9 min (24 k-points) on 16 vCPUs, summing to 4.9 min.", "r²SCAN relaxation, 3 runs (88 atoms): from 30 s (4 k-points, 5 steps) to 3.3 min (6 k-points, 6 steps) on 16 vCPUs, summing to 4.7 min.", "B3LYP relaxation (88 atoms, 4 k-points, 7 steps): 11 min on 32 vCPUs (Intel Xeon).", "r²SCAN single point with band energies, 2 runs (88 atoms, 6 k-points): 2.6 min (bands at 47 k-points) and 4.8 min (bands at 43 k-points) on 16 vCPUs (Intel Xeon).", "B3LYP single point with band energies (88 atoms, 3 k-points, bands at 3 k-points): 3.4 min on 32 vCPUs (Intel Xeon).", "Together these used 12 vCPU-hours."]}}